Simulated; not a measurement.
{"step": "O–H → H on another O, sought towards the channel's middle, in a cell of charge +1", "site": "one of the stack's own O atoms", "place": "2.6 Å into the amorphous InGa₃Zn₂O₈ from interface 2, amorphous InGa₃Zn₂O₈ over amorphous HfO₂", "stack": "amorphous HfO₂ on amorphous InGa₃Zn₂O₈", "series": ["a proton's hop in amorphous InGa₃Zn₂O₈, towards the channel's middle, in a stack of amorphous HfO₂ on amorphous InGa₃Zn₂O₈, by its depth at interface 2, amorphous InGa₃Zn₂O₈ over amorphous HfO₂"], "model": "The clean cell has 260 atoms and is 11.0 × 11.0 Å in the plane. It repeats 14 Å of amorphous InGa₃Zn₂O₈ and 12 Å of amorphous HfO₂, with no vacuum. The periodic stack has 14 Å of amorphous InGa₃Zn₂O₈ and 12 Å of amorphous HfO₂, with two abrupt interfaces and no hydrogen. Both glasses were melted and quenched together, with walls to keep their cations from mixing, on the learned potential NEP89, and then annealed on the learned potential PET-MAD, while a restraint kept the layers from polarising along the normal. This one was chosen from 8 that r²SCAN relaxed, by their energies, gaps, built-in fields and odd coordinations. It was quenched as InGaZnO₄, and Ga then replaced half of the In, evenly in depth and on the sites with fewer neighbours. r²SCAN aged it by keeping whichever of 601 local disturbances lowered it, and relaxed its atoms and its period at a fixed area. The glass rearranged on that replacement, with atoms moving by up to 2.3 Å, so a site may have other neighbours than in the InGaZnO₄ stack. It is one model of many possible local structures.", "method": "Plane-wave PAW DFT in our DFT code, with waves that fade out about a cutoff of 510 eV and end at 561, the one k-point (¼, ¼, ¼) and 0.01 eV of Gaussian smearing. A model of springs sketched routes for this step, with its possible partners and the sides from which they meet. PET-MAD and another learned potential followed those, and proposed 2 routes. The meta-GGA r²SCAN took a single point at each one's top, and relaxed the ends of each, with all atoms free in a fixed lattice. It ran a climbing-image nudged elastic band of five inner images on 1 of them. The screened hybrid HSE06 then relaxed that route's ends and band again. The values in the double range-separated hybrid HISS are single points on HSE06's structures. A charge's periodic images are removed by this study's own solution of Komsa and Pasquarello's model for layered dielectrics. A band edge is the bulk's in the same functional, lined up by the potential in its layer. Every functional's start, top and end were solved with a search for lower electronic states. This is one step at one site of one model, and another mechanism can be lower. The energies have no vibrations, tunnelling or temperature.", "known_errors": "Against 10 measured activation energies of H₂'s reaction with dangling bonds and of the H's loss, with zero-point terms, HSE06 was 0.35 eV off on average (16% of their size). That missed our marks, but beat predicting no change between like cases. The others' mean misses were: HISS 0.36 eV (17%), r²SCAN 0.39 eV (18%). At the Si and Ge of a channel, its barriers counted from H₂ in the gas were on average 0.33 eV too low (21%), and its energies to free an H atom 0.48 eV too high (18%). Some of the measured barriers count from H₂ dissolved in the oxide, which could move that first error by 0.1 eV (6%) either way. Those are all in Si, SiGe, SiC or SiO₂, and no other material's, passivant's or step's energy was checked. In 162 cases drawn at random, a wider search from another seed found a top over 0.1 eV lower in r²SCAN for 11, by up to 1.05 eV (65% of its barrier). In 124 cases, VASP's r²SCAN barrier on the same structures differed by 0.01 eV on average (0.9%).", "notes": ["The two paths differ in whether In37–O220 changes, so some of the functionals' spread may come from that."], "conventions": "The reaction energy is the end's less the start's. Each is this route's own local minimum, with the reactants or the products side by side, and their lowest form can lie well under it. Atoms keep their numbers in the clean stack, but for added ones and the site's own H, which follow those, and z runs across the layers. Each near atom is given in one periodic image, so a bond may cross the cell's edge. An IAO charge is an atom's charge in our DFT code's intrinsic atomic orbitals. This thin cell's gap is wider than the bulk's, so it can hold a carrier on atoms that it would leave in a thick layer.", "bonds_in_HSE06": {"broken": ["In37–O220", "Zn52–O124", "O102–H261"], "formed": ["O220–H261"]}, "barrier_eV": {"HSE06": 0.55, "HISS": 0.6, "r²SCAN": 0.52}, "reverse_barrier_eV": {"HSE06": 0.11, "HISS": 0.19, "r²SCAN": 0.08}, "reaction_energy_eV": {"HSE06": 0.44, "HISS": 0.41, "r²SCAN": 0.44}, "agreement_of_the_functionals": {"spread_of_the_barrier": "0.08 eV, or 15% of HSE06's barrier", "all_give_the_reaction_energy_one_sign": true}, "paths": {"HSE06": {"distance_along_it_angstrom": [0.0, 0.33, 0.67, 0.98, 1.33, 1.72, 2.15], "uncorrected_energy_eV": [0.0, 0.04, 0.27, 0.55, 0.49, 0.46, 0.44], "lengths_angstrom": {"In37–O220": [2.32, 2.36, 2.48, 2.53, 2.59, 2.63, 2.66], "Zn52–O124": [2.22, 2.24, 2.31, 2.35, 2.45, 2.61, 2.76], "O102–H261": [0.98, 0.99, 1.06, 1.39, 1.74, 2.02, 2.29], "O220–H261": [1.82, 1.69, 1.43, 1.11, 1.0, 0.97, 0.97]}}, "r²SCAN": {"distance_along_it_angstrom": [0.0, 0.34, 0.68, 0.99, 1.27, 1.73, 2.05], "uncorrected_energy_eV": [0.0, 0.04, 0.27, 0.52, 0.49, 0.45, 0.44], "lengths_angstrom": {"Zn52–O124": [2.21, 2.23, 2.29, 2.34, 2.4, 2.56, 2.69], "O102–H261": [0.98, 1.0, 1.08, 1.42, 1.7, 2.04, 2.24], "O220–H261": [1.82, 1.68, 1.4, 1.1, 1.01, 0.98, 0.97]}}}, "hydrogen's_vibrations_in_r²SCAN": {"moving_atoms_with_all_others_held": ["H261"], "harmonic_modes_per_cm": {"start": [849, 1120, 3305], "top": [619, 1252, 1768], "end": [721, 764, 3538]}, "note": "The top's unstable mode needs atoms that are held here, so it isn't among these, and the top's zero-point term keeps a mode too many.", "zero_point_energy_to_add_eV": {"barrier": {"H": -0.101, "D": -0.072}, "reverse_barrier": {"H": -0.086, "D": -0.061}, "reaction_energy": {"H": -0.016, "D": -0.011}}}, "rates": {"about": "Estimates as (kT/h) exp(−barrier/kT), with any zero-point term above, and with no entropy or tunnelling. They are for atoms that already lie as at that end, so the supply of a reactant isn't in them. A barrier under 0.15 eV has none, nor has a path with no top between its ends, or an end that is held or that lies over a dip. The isotope ratio is from the harmonic partition functions of the modes above. An error of 0.1 eV is a factor of 18 at 125 °C, and of 6 at 400 °C.", "forward at 125 °C": {"log10_per_second": {"HSE06": 7.2, "HISS": 6.6, "r²SCAN": 7.6}, "spread_in_decades": 1.0, "rate_over_that_with_D_for_every_moving_H": 2.3}, "forward at 400 °C": {"log10_per_second": {"HSE06": 9.8, "HISS": 9.4, "r²SCAN": 10.0}, "spread_in_decades": 0.6, "rate_over_that_with_D_for_every_moving_H": 1.6}}, "electrons_in_HSE06": {"gap of amorphous InGa₃Zn₂O₈, eV": 2.86, "start": {"iao_charges": {"H261": 0.36, "O102": -0.81, "O220": -0.81}}, "top": {"iao_charges": {"H261": 0.35, "O102": -0.92, "O220": -0.74}}, "end": {"iao_charges": {"H261": 0.38, "O102": -0.97, "O220": -0.69}}}, "ends_in_HSE06": {"start": [{"atom": "H261", "bonds_angstrom": {"O102": 0.976}}, {"atom": "O102", "bonds_angstrom": {"H261": 0.976, "Ga13": 2.041, "Zn52": 2.102, "In39": 2.307}, "bond_angles_degrees": [86.6, 99.8, 103.9, 113.5, 119.3, 122.8]}, {"atom": "O220", "bonds_angstrom": {"Ga4": 1.859, "Ga36": 1.861, "In37": 2.318}, "bond_angles_degrees": [110.8, 113.6, 120.5]}], "end": [{"atom": "H261", "bonds_angstrom": {"O220": 0.966}}, {"atom": "O102", "bonds_angstrom": {"Ga13": 1.913, "Zn52": 1.918, "In39": 2.143}, "bond_angles_degrees": [112.5, 113.7, 125.2]}, {"atom": "O220", "bonds_angstrom": {"H261": 0.966, "Ga36": 1.921, "Ga4": 1.924}, "bond_angles_degrees": [104.5, 111.5, 117.7]}]}, "near_atoms_in_HSE06_angstrom": {"start": {"H261": [-0.15, 0.07, -0.63], "O220": [0.77, -0.34, 0.88], "O102": [-0.71, 0.29, -1.4], "Ga36": [1.89, 0.75, -0.12], "Zn52": [-2.27, -0.69, -0.4], "O181": [2.06, -0.33, -1.65], "Ga13": [-0.58, 2.32, -1.52], "O222": [1.14, 2.38, -0.55], "In37": [0.6, -2.6, 0.41], "Ga4": [0.94, 0.04, 2.7], "O124": [-1.49, -2.37, 0.82], "O206": [-1.27, 2.67, 0.25], "O70": [-0.13, -2.52, -1.62], "In39": [0.31, -1.0, -3.01], "O215": [-2.97, 0.21, 1.07], "Ga18": [-2.28, 1.81, 1.48], "O115": [-0.42, -1.05, 3.45], "O240": [2.68, -2.61, 0.01], "O69": [3.58, 0.93, 0.48], "O235": [1.07, 1.78, 3.17], "O96": [-3.3, -0.73, -2.0], "O107": [0.78, 2.47, -3.13], "O110": [-2.25, 2.45, -2.4], "O66": [2.53, -0.75, 3.21]}, "top, those over 0.1 Å from the start": {"H261": [0.0, 0.0, 0.0], "O220": [0.71, -0.23, 0.82], "O102": [-0.57, 0.28, -1.23], "Ga36": [1.93, 0.84, -0.2], "Zn52": [-2.18, -0.58, -0.46], "Ga13": [-0.58, 2.23, -1.48], "In37": [0.6, -2.72, 0.4], "In39": [0.31, -0.93, -2.9]}, "end, those over 0.1 Å from the start": {"H261": [-0.18, -0.03, 0.75], "O220": [0.73, -0.21, 1.0], "O102": [-0.57, 0.36, -1.47], "Ga36": [1.78, 0.82, -0.24], "Zn52": [-2.14, -0.35, -0.63], "O222": [1.12, 2.49, -0.54], "In37": [0.61, -2.8, 0.41], "Ga4": [1.03, 0.08, 2.87], "O124": [-1.39, -2.51, 0.92], "O215": [-2.79, 0.15, 1.05], "O115": [-0.32, -1.02, 3.53], "O69": [3.45, 0.9, 0.5]}}, "run_times": ["r²SCAN relaxation in our DFT code (260 atoms): 227 s on 16 vCPUs (AMD EPYC).", "r²SCAN single point with a search for lower states in our DFT code, 4 runs (260 to 261 atoms): 201 to 284 s each on 32 vCPUs (AMD EPYC).", "sketches of the reaction's routes from a model of springs: 6 s on 2 vCPUs (AMD EPYC).", "searches for saddles and their ends with a learned potential, and not DFT (261 atoms): 7 s on one shared H100.", "r²SCAN single point in our DFT code, 2 runs (261 atoms): 83 to 100 s each on 16 vCPUs (AMD EPYC).", "r²SCAN relaxation of a reaction's end in our DFT code, 4 runs (261 atoms): 182 to 259 s each on 16 vCPUs (AMD EPYC).", "search of the reaction's routes with the learned potential PET-MAD (261 atoms): 350 s on 16 vCPUs (Intel Xeon).", "r²SCAN elastic band in our DFT code (261 atoms): 681 s on 32 vCPUs (AMD EPYC).", "HSE06 relaxation in our DFT code (260 atoms): 405 s on 32 vCPUs (AMD EPYC).", "HSE06 single point with a search for lower states in our DFT code (260 atoms): 1,134 s on 32 vCPUs (AMD EPYC).", "HSE06 relaxation of a reaction's end in our DFT code, 2 runs (261 atoms): 21 to 24 s each on one H100.", "HSE06 elastic band in our DFT code (261 atoms): 108 s on one H200.", "HSE06 single point with a search for lower states in our DFT code, 3 runs (261 atoms): 63 to 67 s each on one H200.", "HISS single point with a search for lower states in our DFT code, 3 runs (261 atoms): 78 to 93 s each on one H200.", "HISS single point with a search for lower states in our DFT code (260 atoms): 1,857 s on 32 vCPUs (Intel Xeon).", "r²SCAN displacements of hydrogen in our DFT code, 3 runs (261 atoms): 330 to 338 s each on 16 vCPUs (AMD EPYC)."]}